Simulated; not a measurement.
{"formula": "CdSnSbP", "space_group": "Cc", "property": "point defect", "of": {"defect": "O on Sb's site"}, "method": {"name": "r²SCAN+rVV10 supercell at one k-point, searched from several starting structures in PBEsol, corrected for its size, and set against HSE06's band edges", "program": "VASP 6.6.1, with our DFT code for the band edges and the permittivity, and pydefect 0.10.1 for the correction", "known_error": "Twenty donors' levels were 0.15 eV from measured ones on average, but the seven deeper than 0.1 eV were 0.4 off and the worst 1.4; formation energies were 0.5 eV off for Schottky and Frenkel pairs, nearly all in halides, and a like calculation of neutral oxygen vacancies was 0.8 eV off."}, "notes": ["Charges from +1 to −1 were calculated, in a supercell of 48 atoms whose images lie 11.5 Å apart. There, at one mean-value k-point, away from Γ, VASP relaxed eleven defect structures with PBEsol, and then, with r²SCAN+rVV10, the best at each charge that the defect held. A relaxation stops, often at its first step in the second functional, once it is predicted to gain under 4 meV more in the first or 8 meV in the second, and that gain is counted. One that runs out of steps may have up to 50 meV left. The size correction (after Kumagai and Oba) uses a static permittivity of 13.7 to 14.7 by axis, from our DFT code's perturbation theory with r²SCAN. That functional gives this crystal a direct gap of only 0.31 eV, so the permittivity is a rough one, from a coarse k-mesh that avoids the points of high symmetry.", "O₂ is taken as no richer than at 1000 K and 1 bar, and all else is at 0 K.", "Only the nearest neighbours are listed, so longer bonds may be left out."], "caution": "The crystal's structure or ground state is in some doubt; see the notes after the results.", "structure": {"cell": {"a": 8.801, "b": 8.81, "c": 7.432, "beta": 125.24}, "sites": [["Cd", "4a", 0, 0.1485, 0], ["Sn", "4a", 0.0355, 0.3877, 0.5012], ["Sb", "4a", 0.1457, 0.121, 0.7504], ["P", "4a", 0.1446, 0.3806, 0.251]], "relaxed_in": "r²SCAN+rVV10", "starting_structure": "a calculated one from the Open Quantum Materials Database"}, "values": {"host_band_gap_eV": 0.59, "stable_charges": [1, -1], "transition_levels": [{"charges": "+1/-1", "above_valence_band_eV": 0.37, "below_conduction_band_eV": 0.22}], "formation_energy_with_fermi_level_at_valence_band_top_eV": {"+1": 1.95, "0": 2.44, "-1": 2.69}, "formation_energy_with_fermi_level_in_mid_gap_eV": 2.25, "growth_for_these_energies": {"favours_the_defect": "most", "chemical_potentials_from_elements_at_0_K_eV": {"O": -3.3, "Sb": -0.05}, "in_equilibrium_with": ["the phases into which the crystal would decompose, in its place", "elemental Sn", "solid CdSnP₂ from the Materials Project", "solid CdSnSb₂ from the Materials Project", "solid CdSb from the Materials Project", "solid Cd₂P₂O₇ from the Materials Project"]}, "capture_of_a_carrier": {"charge_before": 0, "captures": "electron", "zero_phonon_line_eV": 0.34, "relaxation_energy_eV": 0.21, "mean_phonon_energy_meV": 21, "huang_rhys_factor": 9.9, "classical_barrier_to_nonradiative_capture_eV": 0.02, "emission_peak_if_radiative_eV": null, "emission_width_at_300_K_eV": null}}, "ground_state": {"method": "r²SCAN+rVV10", "program": "our DFT code", "energy_above_hull_meV_per_atom": 20, "magnetic_order": "none"}, "notes_on_the_results": {"notes": ["Aligned by the mean electrostatic potential, HSE06's valence-band top lies 0.17 eV below r²SCAN+rVV10's, and its conduction-band bottom 0.13 eV above r²SCAN+rVV10's, whose gap is 0.29 eV with the supercell's settings. These values leave out spin–orbit coupling, which narrows the ground state's gap by 0.07 eV. Unless it is said below, a deep level stays put while those edges move, so its depth changes by that edge's shift.", "The level (+1/−1) takes more than one electron at once (negative U), and there the charge 0 lies 0.12 eV higher.", "At a charge of +1, it has 2 Sn at 2.04 Å, where Sb had 2 Sn at 2.80 Å and 2 Cd at 2.82 Å (of which 2 Cd are now 3.43 to 3.94 Å away), and lies 0.9 Å off the site. At a charge of −1, it has 1 Sn at 2.02 Å and 2 Cd at 2.27 to 2.34 Å, where Sb had 2 Sn at 2.80 Å and 2 Cd at 2.82 Å (of which 1 Sn is now 3.06 Å away), and lies 0.7 Å off the site.", "These energies put the crystal 20 meV per atom above its competing phases of other formulas, which is within the functional's error, so it is taken as level with them, which narrows the chemical potentials' range or fixes them.", "At a charge of 0 the defect can capture an electron from the conduction-band bottom, which frees 0.34 eV. The atoms then move, by 3.3 amu^½ Å in mass-weighted distance, and give 0.21 eV to phonons, so the emission peaks at 0.13 eV. Of that relaxation, 0.03 eV is the correction for the cell's size, mostly for the ions' polarisation beyond it. The motion and its forces are only those within the cell. By the forces that set off that motion, the phonons' mean energy is 21 meV, and so the Huang–Rhys factor is 9.9. That makes the band 0.16 eV wide at half its height in the cold, and 0.25 eV at 300 K. The two states' parabolas cross 0.02 eV up, which is the classical barrier to capture without light. Any error in HSE06's gap passes into these energies. This capture is at the level (0/−1), 0.24 eV above the valence-band top and 0.34 eV below the conduction-band bottom. That isn't among the levels above, since the state at a charge of 0 misses being stable by 0.12 eV where it comes nearest. In that state, with one unpaired electron and 31% of the atoms' spin on one Sn, it has 1 Sn at 2.04 Å and 2 Cd at 2.29 to 2.35 Å, where Sb had 2 Sn at 2.80 Å and 2 Cd at 2.82 Å (of which 1 Sn is now 3.06 Å away), and lies 0.6 Å off the site. Stiff modes rule the phonons' mean energy, so the Huang–Rhys factor is a lower bound. By these energies so much of what the capture frees goes to phonons that it would hardly give light, so its peak and width are only for information. In our tests in GaN, this method's emission peaks were 0.15 to 0.9 eV too low.", "The remaining notes are on the crystal's structure and ground state.", "In r²SCAN+rVV10, a gap as narrow as this crystal's is often half the real one, or less."]}, "run_times": {"this_property": ["Our DFT code, r²SCAN single point, 2 runs (8 atoms): 9 s (36 k-points) and 16 s (180 k-points) on 4 vCPUs (Intel Xeon 6975P-C).", "Our DFT code, r²SCAN single point with band energies, 5 runs (8 atoms): from 8 s (100 k-points, bands at 1 k-point) to 52 s (100 k-points, bands at 177 k-points) on 4 vCPUs, summing to 1.8 min.", "Our DFT code, HSE06 single point with band energies (8 atoms, 75 k-points, bands at 4 k-points): 2.3 min on 16 vCPUs (AMD EPYC).", "Our DFT code, r²SCAN DFPT permittivity and Born charges with their ground state (8 atoms, 32 k-points): 2.9 min on 4 vCPUs (AMD EPYC 9R45).", "Our DFT code, r²SCAN DFPT Γ-point phonons with their ground state (8 atoms, 32 k-points): 21 min on 4 vCPUs (AMD EPYC 9R45).", "pydefect, finite-size charge corrections, 12 runs: 2 to 3 s each on 4 vCPUs (AMD EPYC), summing to 35 s.", "Its runs, timed or not, include those on the perfect crystal, and any on an element, but not those behind its hull of competing phases."]}}